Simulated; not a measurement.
{"material": "Be₅Au on Ge(111)", "family": "metallic compounds on silicon and germanium", "design": {"semiconductor": "Ge", "face": "(111)", "contact": "Be5Au"}, "name": "Be₅Au on Ge(111)", "semiconductor": "Ge", "semiconductor_face": "(111)", "contact": "Be5Au", "contact_structure": "relaxed from COD 1510596", "contact_space_group": "F-43m", "spin": "none, so any magnetic order is left out", "terminating_element": null, "segregated_element": null, "method": "Periodic cells of alternating semiconductor and contact, each with two interfaces and its own orientation of the contact, which takes the strain. The learned potential PET-MAD chose each cell's endings and arrangement. Our DFT code then relaxed all but the semiconductor's middle in r²SCAN (PAW, 480 eV). A barrier joins r²SCAN's Fermi level to the bulk's HSE06 band edges through the electrostatic potential in that middle, with spin–orbit coupling in the valence edge. It and the interface energy are means of the cell's two interfaces. The interface energy is against the bulk semiconductor and the strained contact, whose strain energy is the learned potential's, at the chemical potentials given, which are in the middle of any range that is left free, and against the pure element for any added atoms. That with no reservoir has each cell at the potentials that favour it least, of those that the two crystals allow. A relaxation has settled once its forces are under 0.12 eV/Å and the next step promises under 0.03 eV, or once they are under 0.35 eV/Å and two steps have gained under 0.03 eV.", "check_against_measurements": {"summary": "This method failed its comparison with measurements on such contacts. Against published barriers of 12 compound contacts on Si and Ge, half of them sputtered nitrides and most with one reading, it was 0.30 eV off (root mean square). The difference between two contacts was 0.36 eV off, which is worse than the 0.26 eV of predicting none, and had the right sign in only 7 of 18 pairs that differ by 0.2 eV or more. Three of the nitrides, including the worst miss, had an amorphous layer at the interface, which the calculation lacks, but it fails without them too. SiGe and interface energies are unchecked. So these values are this method's, and aren't known to be a real contact's.", "properties": {}}, "known_limit": "In the comparison with measurements, six of the seven contacts on Ge whose electron barriers were calculated under 0.35 eV measure 0.49 to 0.60 eV. So a low calculated electron barrier on Ge, or a high one for holes, is probably not a real contact's.", "notes": ["every interface is clean and at 0 K; the search lets the outer 3 to 4 Å of each crystal mix, which for a reactive metal can take up most or all of the contact, as that may be only 11 Å thick", "the search is short and can miss the lowest arrangement, and the barriers have no image lowering or band bending", "the k-mesh is shifted to leave out the zone's centre, so states at a band's very edge aren't sampled; a negative barrier means that the Fermi level lies in the band, and its size is rough", "VASP supplied the band edges' small steps from the k-mesh to the true extrema, and the spin–orbit shift"], "caution": "Some of these results are doubtful; see the notes after them.", "electron_barrier_eV": 0.73, "hole_barrier_eV": -0.08, "hse06_band_gap_eV": 0.65, "interface_energy_J_per_m2": 0.33, "interface_energy_with_no_reservoir_J_per_m2": 0.43, "values_are": "means over the cells", "cells_without_a_result": 0, "barrier_standard_error_eV": 0.08, "barrier_standard_error_is": "from the 0.14 eV by which such a contact's cells usually scatter", "chemical_potentials_against_the_elements_eV": {"Ge": 0.0, "Be": -0.05, "Au": -0.27}, "cells": [{"contact_face": "(111)", "contact_strains_percent": [-6.9, -6.9], "area_angstrom2": 41.8, "formula": "Au12Be51Ge48", "electron_barrier_eV": 0.79, "hole_barrier_eV": -0.13, "interface_energy_J_per_m2": 0.21, "rough_electron_barriers_at_the_semiconductors_upper_and_lower_faces_from_the_field_in_its_middle_eV": [0.72, 0.85], "k_mesh": [4, 4, 1], "largest_force_eV_per_angstrom": 0.088, "relaxation_settled": true, "thickest_mixed_layer_angstrom": 0.0, "contact_atoms": 63, "contact_atoms_over_3.6_angstrom_from_the_semiconductors": 51, "structure_from_the_learned_potential": {"lattice_angstrom": [[0.0, 6.951, 0.0], [-6.02, -3.476, 0.0], [1.975, 3.492, 40.33]], "species": ["Be", "Be", "Be", "Be", "Be", "Be", "Be", "Be", "Be", "Be", "Be", "Be", "Be", "Be", "Be", "Au", "Au", "Au", "Ge", "Ge", "Ge", "Ge", "Ge", "Ge", "Ge", "Ge", "Ge", "Ge", "Ge", "Ge", "Ge", "Ge", "Ge", "Ge", "Ge", "Ge", "Ge", "Ge", "Ge", "Ge", "Ge", "Ge", "Ge", "Ge", "Ge", "Ge", "Ge", "Ge", "Ge", "Ge", "Ge", "Ge", "Ge", "Ge", "Ge", "Ge", "Ge", "Ge", "Ge", "Ge", "Ge", "Ge", "Ge", "Ge", "Ge", "Ge", "Be", "Be", "Be", "Be", "Be", "Be", "Au", "Au", "Au", "Be", "Be", "Be", "Be", "Be", "Be", "Be", "Be", "Be", "Be", "Be", "Be", "Be", "Be", "Be", "Au", "Au", "Au", "Be", "Be", "Be", "Be", "Be", "Be", "Be", "Be", "Be", "Be", "Be", "Be", "Be", "Be", "Be", "Au", "Au", "Au"], "cartesian_positions_angstrom": [[-2.998, 2.892, -16.589], [-5.005, -0.583, -16.589], [-0.991, 6.368, -16.589], [-1.997, 4.625, -16.589], [-4.004, 1.15, -16.589], [-6.011, -2.326, -16.589], [-0.997, 2.893, -16.587], [-3.004, -0.582, -16.587], [-5.01, 2.893, -16.587], [-4.002, 4.626, -15.304], [-1.995, 1.15, -15.304], [-6.008, 1.15, -15.304], [-6.009, 3.468, -14.734], [-4.002, -0.008, -14.734], [-1.996, 3.468, -14.734], [-4.003, 2.309, -14.435], [-6.009, -1.167, -14.435], [-1.996, 5.784, -14.435], [-4.004, 2.314, -11.954], [-6.01, -1.161, -11.954], [-1.997, 5.79, -11.954], [-6.011, 3.473, -11.093], [-1.998, 3.473, -11.093], [-4.005, -0.003, -11.093], [-4.008, 0.001, -8.632], [-2.001, 3.477, -8.632], [-6.015, 3.477, -8.632], [-6.015, 1.16, -7.787], [-4.009, 4.635, -7.787], [-2.002, 1.16, -7.787], [-2.007, 1.158, -5.325], [-4.013, -2.317, -5.325], [0.0, 4.634, -5.325], [0.0, 2.317, -4.506], [-2.007, 5.793, -4.506], [-4.013, 2.317, -4.506], [0.0, 2.317, -2.048], [-2.007, -1.158, -2.048], [-4.013, 2.317, -2.048], [-4.013, 0.0, -1.229], [0.0, 6.951, -1.229], [-2.007, 3.476, -1.229], [-4.013, 0.0, 1.229], [0.0, 0.0, 1.229], [-2.007, 3.476, 1.229], [-2.007, 1.158, 2.048], [-4.013, 4.634, 2.048], [0.0, 4.634, 2.048], [-2.007, 1.158, 4.506], [-4.013, -2.317, 4.506], [0.0, 4.634, 4.506], [0.0, 2.317, 5.325], [-2.007, 5.793, 5.325], [-4.013, 2.317, 5.325], [-2.011, 5.791, 7.787], [-6.025, -1.16, 7.787], [-4.018, 2.315, 7.787], [-6.025, 3.474, 8.628], [-4.019, -0.002, 8.629], [-2.012, 3.474, 8.629], [-0.01, 6.947, 11.084], [-4.025, -0.004, 11.084], [-2.018, 3.471, 11.084], [-2.019, 1.153, 11.98], [-4.025, 4.63, 11.98], [-0.013, 4.63, 11.98], [-2.03, 1.174, 14.259], [-0.023, 4.649, 14.259], [-4.036, -2.302, 14.259], [-0.025, 0.016, 14.505], [-4.038, 0.016, 14.505], [-2.031, 3.492, 14.505], [-2.031, -1.143, 15.058], [-0.025, 2.333, 15.058], [-4.038, 2.333, 15.058], [-0.024, 5.804, 16.416], [-4.038, -1.147, 16.416], [-2.031, 2.328, 16.416], [-3.031, 0.597, 16.417], [-1.024, 4.072, 16.417], [-5.037, -2.879, 16.417], [-1.032, 0.598, 16.418], [-3.038, 4.073, 16.418], [-5.045, 0.598, 16.418], [-2.029, -1.145, 17.73], [-4.035, 2.331, 17.73], [-0.022, 2.331, 17.73], [-0.024, 4.649, 18.226], [-2.031, 1.173, 18.226], [-4.037, -2.302, 18.226], [-4.038, 0.014, 18.678], [-0.024, 0.014, 18.678], [-2.031, 3.49, 18.678], [-1.029, 5.229, 20.084], [-3.036, 1.754, 20.084], [-5.042, -1.722, 20.084], [-2.031, 0.011, 20.085], [-4.037, 3.487, 20.085], [-0.024, 3.487, 20.085], [-3.032, -1.723, 20.085], [-5.039, 1.753, 20.085], [-1.025, 1.753, 20.085], [-4.035, 0.011, 21.398], [-0.021, 0.011, 21.398], [-2.028, 3.486, 21.398], [-2.03, -1.147, 21.868], [-4.037, 2.329, 21.868], [-0.023, 2.329, 21.868], [-0.024, 4.645, 22.3], [-2.03, 1.169, 22.3], [-4.037, -2.307, 22.3]]}, "structure_relaxed_in_r2scan": {"lattice_angstrom": [[0.0, 6.951, 0.0], [-6.02, -3.476, 0.0], [1.99, 3.485, 40.251]], "species": ["Be", "Be", "Be", "Be", "Be", "Be", "Be", "Be", "Be", "Be", "Be", "Be", "Be", "Be", "Be", "Au", "Au", "Au", "Ge", "Ge", "Ge", "Ge", "Ge", "Ge", "Ge", "Ge", "Ge", "Ge", "Ge", "Ge", "Ge", "Ge", "Ge", "Ge", "Ge", "Ge", "Ge", "Ge", "Ge", "Ge", "Ge", "Ge", "Ge", "Ge", "Ge", "Ge", "Ge", "Ge", "Ge", "Ge", "Ge", "Ge", "Ge", "Ge", "Ge", "Ge", "Ge", "Ge", "Ge", "Ge", "Ge", "Ge", "Ge", "Ge", "Ge", "Ge", "Be", "Be", "Be", "Be", "Be", "Be", "Au", "Au", "Au", "Be", "Be", "Be", "Be", "Be", "Be", "Be", "Be", "Be", "Be", "Be", "Be", "Be", "Be", "Be", "Au", "Au", "Au", "Be", "Be", "Be", "Be", "Be", "Be", "Be", "Be", "Be", "Be", "Be", "Be", "Be", "Be", "Be", "Au", "Au", "Au"], "cartesian_positions_angstrom": [[-2.998, 2.897, -16.548], [-5.005, -0.579, -16.548], [-0.992, 6.372, -16.548], [-2.001, 4.624, -16.547], [-4.008, 1.149, -16.547], [-6.015, -2.327, -16.547], [-1.003, 2.896, -16.545], [-3.009, -0.58, -16.545], [-5.016, 2.896, -16.545], [-4.007, 4.63, -15.27], [-2.0, 1.154, -15.27], [-6.013, 1.154, -15.27], [-6.014, 3.471, -14.663], [-4.007, -0.004, -14.663], [-2.001, 3.471, -14.663], [-4.012, 2.316, -14.448], [-6.019, -1.16, -14.448], [-2.006, 5.791, -14.448], [-4.009, 2.317, -11.95], [-6.016, -1.159, -11.95], [-2.002, 5.792, -11.95], [-6.008, 3.471, -11.089], [-1.995, 3.471, -11.089], [-4.002, -0.005, -11.089], [-4.011, 0.0, -8.621], [-2.005, 3.476, -8.621], [-6.018, 3.476, -8.621], [-6.011, 1.154, -7.793], [-4.004, 4.63, -7.793], [-1.997, 1.154, -7.793], [-2.007, 1.158, -5.325], [-4.013, -2.317, -5.325], [0.0, 4.634, -5.325], [0.0, 2.317, -4.506], [-2.007, 5.793, -4.506], [-4.013, 2.317, -4.506], [0.0, 2.317, -2.048], [-2.007, -1.158, -2.048], [-4.013, 2.317, -2.048], [-4.013, 0.0, -1.229], [0.0, 6.951, -1.229], [-2.007, 3.476, -1.229], [-4.013, 0.0, 1.229], [0.0, 0.0, 1.229], [-2.007, 3.476, 1.229], [-2.007, 1.158, 2.048], [-4.013, 4.634, 2.048], [0.0, 4.634, 2.048], [-2.007, 1.158, 4.506], [-4.013, -2.317, 4.506], [0.0, 4.634, 4.506], [0.0, 2.317, 5.325], [-2.007, 5.793, 5.325], [-4.013, 2.317, 5.325], [-2.021, 5.798, 7.802], [-6.035, -1.153, 7.802], [-4.028, 2.322, 7.802], [-6.034, 3.48, 8.631], [-4.028, 0.004, 8.631], [-2.021, 3.48, 8.631], [-0.018, 6.954, 11.114], [-4.032, 0.003, 11.114], [-2.025, 3.478, 11.114], [-2.028, 1.162, 11.985], [-4.034, 4.638, 11.985], [-0.022, 4.638, 11.985], [-2.021, 1.169, 14.318], [-0.015, 4.644, 14.318], [-4.028, -2.307, 14.318], [-0.003, 0.004, 14.452], [-4.017, 0.004, 14.452], [-2.01, 3.48, 14.452], [-2.022, -1.148, 15.056], [-0.016, 2.327, 15.056], [-4.029, 2.327, 15.056], [-0.018, 5.798, 16.384], [-4.031, -1.153, 16.384], [-2.025, 2.322, 16.384], [-3.023, 0.594, 16.384], [-1.016, 4.07, 16.384], [-5.029, -2.882, 16.384], [-1.024, 0.593, 16.365], [-3.031, 4.068, 16.366], [-5.038, 0.593, 16.365], [-2.023, -1.148, 17.649], [-4.029, 2.328, 17.649], [-0.016, 2.328, 17.649], [-0.008, 4.64, 18.207], [-2.015, 1.164, 18.207], [-4.021, -2.312, 18.207], [-4.023, 0.006, 18.634], [-0.01, 0.006, 18.634], [-2.017, 3.482, 18.634], [-1.016, 5.221, 20.042], [-3.022, 1.745, 20.042], [-5.029, -1.73, 20.042], [-2.017, 0.009, 20.044], [-4.024, 3.485, 20.044], [-0.01, 3.485, 20.044], [-3.023, -1.733, 20.044], [-5.029, 1.743, 20.044], [-1.016, 1.743, 20.044], [-4.035, 0.013, 21.427], [-0.022, 0.013, 21.427], [-2.029, 3.489, 21.427], [-2.008, -1.158, 21.82], [-4.015, 2.318, 21.82], [-0.001, 2.318, 21.82], [-0.01, 4.64, 22.276], [-2.017, 1.164, 22.276], [-4.023, -2.311, 22.276]]}}, {"contact_face": "(111)", "contact_strains_percent": [-6.9, -6.9], "area_angstrom2": 41.8, "formula": "Au12Be51Ge48", "electron_barrier_eV": 0.73, "hole_barrier_eV": -0.08, "interface_energy_J_per_m2": 0.2, "rough_electron_barriers_at_the_semiconductors_upper_and_lower_faces_from_the_field_in_its_middle_eV": [0.55, 0.91], "k_mesh": [4, 4, 1], "largest_force_eV_per_angstrom": 0.032, "relaxation_settled": true, "thickest_mixed_layer_angstrom": 0.0, "contact_atoms": 63, "contact_atoms_over_3.6_angstrom_from_the_semiconductors": 48, "structure_from_the_learned_potential": {"lattice_angstrom": [[0.0, 6.951, 0.0], [-6.02, -3.476, 0.0], [-0.711, 0.44, 40.229]], "species": ["Be", "Be", "Be", "Be", "Be", "Be", "Be", "Be", "Be", "Be", "Be", "Be", "Be", "Be", "Be", "Au", "Au", "Au", "Ge", "Ge", "Ge", "Ge", "Ge", "Ge", "Ge", "Ge", "Ge", "Ge", "Ge", "Ge", "Ge", "Ge", "Ge", "Ge", "Ge", "Ge", "Ge", "Ge", "Ge", "Ge", "Ge", "Ge", "Ge", "Ge", "Ge", "Ge", "Ge", "Ge", "Ge", "Ge", "Ge", "Ge", "Ge", "Ge", "Ge", "Ge", "Ge", "Ge", "Ge", "Ge", "Ge", "Ge", "Ge", "Ge", "Ge", "Ge", "Be", "Be", "Be", "Be", "Be", "Be", "Au", "Au", "Au", "Be", "Be", "Be", "Be", "Be", "Be", "Be", "Be", "Be", "Be", "Be", "Be", "Be", "Be", "Be", "Au", "Au", "Au", "Be", "Be", "Be", "Be", "Be", "Be", "Be", "Be", "Be", "Be", "Be", "Be", "Be", "Be", "Be", "Au", "Au", "Au"], "cartesian_positions_angstrom": [[-4.998, -1.761, -16.67], [-0.984, 5.191, -16.67], [-2.991, 1.715, -16.67], [-6.004, -0.018, -16.669], [-1.991, -0.018, -16.669], [-3.997, 3.458, -16.669], [-0.989, 1.715, -16.669], [-2.996, 5.19, -16.669], [-5.002, 1.715, -16.668], [-6.004, 3.455, -15.405], [-1.99, 3.455, -15.405], [-3.997, -0.021, -15.404], [-1.99, 1.138, -14.815], [-3.996, 4.614, -14.815], [-6.003, 1.138, -14.814], [-6.003, -1.179, -14.496], [-1.99, 5.772, -14.496], [-3.996, 2.296, -14.495], [-6.011, -1.174, -12.012], [-1.996, 5.779, -12.012], [-4.003, 2.299, -12.011], [-6.009, 3.46, -11.148], [-4.003, -0.018, -11.148], [-1.998, 3.46, -11.147], [-4.005, -0.011, -8.688], [-1.997, 3.464, -8.688], [-6.011, 3.466, -8.687], [-6.011, 1.148, -7.827], [-4.004, 4.623, -7.827], [-1.998, 1.148, -7.826], [-2.007, 1.158, -5.325], [-4.013, -2.317, -5.325], [0.0, 4.634, -5.325], [0.0, 2.317, -4.506], [-2.007, 5.793, -4.506], [-4.013, 2.317, -4.506], [0.0, 2.317, -2.048], [-2.007, -1.158, -2.048], [-4.013, 2.317, -2.048], [-4.013, 0.0, -1.229], [0.0, 6.951, -1.229], [-2.007, 3.476, -1.229], [-4.013, 0.0, 1.229], [0.0, 0.0, 1.229], [-2.007, 3.476, 1.229], [-2.007, 1.158, 2.048], [-4.013, 4.634, 2.048], [0.0, 4.634, 2.048], [-2.007, 1.158, 4.506], [-4.013, -2.317, 4.506], [0.0, 4.634, 4.506], [0.0, 2.317, 5.325], [-2.007, 5.793, 5.325], [-4.013, 2.317, 5.325], [-6.008, -1.16, 7.831], [-1.997, 5.791, 7.831], [-4.003, 2.316, 7.831], [-6.01, 3.474, 8.674], [-1.996, 3.473, 8.675], [-4.004, 0.0, 8.677], [-5.955, 3.439, 11.148], [-1.946, 3.438, 11.148], [-3.955, -0.036, 11.15], [-1.97, 1.134, 12.06], [-3.97, 4.612, 12.062], [-5.98, 1.136, 12.063], [-4.769, 0.455, 14.134], [-2.762, 3.93, 14.134], [-0.756, 0.455, 14.134], [-4.69, -1.91, 14.274], [-2.683, 1.565, 14.274], [-0.677, 5.042, 14.274], [-4.713, 2.738, 14.913], [-2.707, -0.738, 14.913], [-0.7, 2.738, 14.913], [-0.699, 6.22, 16.223], [-2.706, 2.744, 16.223], [-4.714, -0.731, 16.224], [-5.722, -2.479, 16.225], [-1.709, 4.473, 16.225], [-3.716, 0.997, 16.225], [-5.716, 1.001, 16.252], [-1.703, 1.001, 16.252], [-3.708, 4.477, 16.252], [-2.701, -0.743, 17.567], [-0.694, 2.732, 17.567], [-4.708, 2.732, 17.567], [-0.696, 0.416, 18.044], [-4.71, 0.416, 18.044], [-2.703, 3.892, 18.044], [-4.709, -1.901, 18.48], [-2.703, 1.575, 18.48], [-0.696, 5.05, 18.48], [-3.703, -0.163, 19.9], [-1.696, 3.313, 19.9], [-5.71, 3.313, 19.9], [-1.701, -0.164, 19.901], [-5.714, -0.164, 19.901], [-3.708, 3.312, 19.901], [-2.702, 5.053, 19.902], [-0.695, 1.578, 19.902], [-4.708, 1.578, 19.902], [-4.708, -1.902, 21.209], [-2.701, 1.574, 21.209], [-0.694, 5.05, 21.209], [-2.703, -0.742, 21.686], [-0.696, 2.734, 21.686], [-4.71, 2.734, 21.686], [-0.696, 0.416, 22.123], [-4.709, 0.416, 22.123], [-2.703, 3.892, 22.123]]}, "structure_relaxed_in_r2scan": {"lattice_angstrom": [[0.0, 6.951, 0.0], [-6.02, -3.476, 0.0], [-0.69, 0.423, 40.066]], "species": ["Be", "Be", "Be", "Be", "Be", "Be", "Be", "Be", "Be", "Be", "Be", "Be", "Be", "Be", "Be", "Au", "Au", "Au", "Ge", "Ge", "Ge", "Ge", "Ge", "Ge", "Ge", "Ge", "Ge", "Ge", "Ge", "Ge", "Ge", "Ge", "Ge", "Ge", "Ge", "Ge", "Ge", "Ge", "Ge", "Ge", "Ge", "Ge", "Ge", "Ge", "Ge", "Ge", "Ge", "Ge", "Ge", "Ge", "Ge", "Ge", "Ge", "Ge", "Ge", "Ge", "Ge", "Ge", "Ge", "Ge", "Ge", "Ge", "Ge", "Ge", "Ge", "Ge", "Be", "Be", "Be", "Be", "Be", "Be", "Au", "Au", "Au", "Be", "Be", "Be", "Be", "Be", "Be", "Be", "Be", "Be", "Be", "Be", "Be", "Be", "Be", "Be", "Au", "Au", "Au", "Be", "Be", "Be", "Be", "Be", "Be", "Be", "Be", "Be", "Be", "Be", "Be", "Be", "Be", "Be", "Au", "Au", "Au"], "cartesian_positions_angstrom": [[-5.0, -1.757, -16.54], [-0.986, 5.194, -16.54], [-2.993, 1.718, -16.54], [-6.007, -0.01, -16.541], [-1.994, -0.01, -16.541], [-4.001, 3.465, -16.541], [-0.996, 1.718, -16.541], [-3.003, 5.194, -16.541], [-5.009, 1.718, -16.541], [-6.002, 3.456, -15.26], [-1.989, 3.456, -15.26], [-3.996, -0.02, -15.26], [-1.996, 1.143, -14.658], [-4.003, 4.619, -14.658], [-6.01, 1.143, -14.658], [-6.003, -1.177, -14.436], [-1.99, 5.774, -14.436], [-3.997, 2.298, -14.436], [-6.025, -1.162, -11.942], [-2.012, 5.789, -11.942], [-4.018, 2.313, -11.942], [-6.015, 3.467, -11.088], [-4.009, -0.009, -11.088], [-2.002, 3.467, -11.088], [-4.014, -0.003, -8.624], [-2.008, 3.472, -8.624], [-6.021, 3.472, -8.624], [-6.012, 1.151, -7.796], [-4.005, 4.626, -7.795], [-1.999, 1.151, -7.796], [-2.007, 1.158, -5.325], [-4.013, -2.317, -5.325], [0.0, 4.634, -5.325], [0.0, 2.317, -4.506], [-2.007, 5.793, -4.506], [-4.013, 2.317, -4.506], [0.0, 2.317, -2.048], [-2.007, -1.158, -2.048], [-4.013, 2.317, -2.048], [-4.013, 0.0, -1.229], [0.0, 6.951, -1.229], [-2.007, 3.476, -1.229], [-4.013, 0.0, 1.229], [0.0, 0.0, 1.229], [-2.007, 3.476, 1.229], [-2.007, 1.158, 2.048], [-4.013, 4.634, 2.048], [0.0, 4.634, 2.048], [-2.007, 1.158, 4.506], [-4.013, -2.317, 4.506], [0.0, 4.634, 4.506], [0.0, 2.317, 5.325], [-2.007, 5.793, 5.325], [-4.013, 2.317, 5.325], [-6.07, -1.126, 7.796], [-2.058, 5.825, 7.796], [-4.064, 2.35, 7.796], [-6.072, 3.508, 8.623], [-2.058, 3.509, 8.623], [-4.066, 0.034, 8.624], [-6.036, 3.492, 11.098], [-2.023, 3.489, 11.098], [-4.028, 0.014, 11.099], [-2.041, 1.184, 11.985], [-4.047, 4.659, 11.985], [-6.055, 1.185, 11.981], [-4.733, 0.43, 14.182], [-2.726, 3.906, 14.183], [-0.719, 0.43, 14.183], [-4.668, -1.924, 14.264], [-2.662, 1.551, 14.265], [-0.654, 5.027, 14.262], [-4.679, 2.716, 14.884], [-2.672, -0.76, 14.883], [-0.666, 2.716, 14.884], [-0.668, 6.2, 16.203], [-2.674, 2.725, 16.203], [-4.681, -0.751, 16.202], [-5.691, -2.5, 16.203], [-1.677, 4.452, 16.203], [-3.684, 0.976, 16.202], [-5.687, 0.981, 16.216], [-1.674, 0.981, 16.218], [-3.68, 4.457, 16.218], [-2.676, -0.757, 17.532], [-0.67, 2.719, 17.531], [-4.683, 2.719, 17.532], [-0.684, 0.41, 18.031], [-4.697, 0.41, 18.031], [-2.691, 3.886, 18.031], [-4.691, -1.91, 18.435], [-2.685, 1.565, 18.435], [-0.678, 5.041, 18.435], [-3.69, -0.171, 19.867], [-1.684, 3.305, 19.867], [-5.697, 3.305, 19.867], [-1.684, -0.17, 19.854], [-5.697, -0.17, 19.854], [-3.69, 3.306, 19.854], [-2.688, 5.042, 19.854], [-0.681, 1.566, 19.854], [-4.694, 1.566, 19.854], [-4.68, -1.917, 21.254], [-2.673, 1.559, 21.254], [-0.667, 5.034, 21.254], [-2.696, -0.745, 21.64], [-0.69, 2.731, 21.64], [-4.703, 2.731, 21.64], [-0.68, 0.408, 22.092], [-4.694, 0.408, 22.092], [-2.687, 3.884, 22.092]]}}, {"contact_face": "(111)", "contact_strains_percent": [-6.9, -6.9], "area_angstrom2": 97.6, "formula": "Au29Be118Ge111", "electron_barrier_eV": 0.68, "hole_barrier_eV": -0.03, "interface_energy_J_per_m2": 0.58, "rough_electron_barriers_at_the_semiconductors_upper_and_lower_faces_from_the_field_in_its_middle_eV": [0.55, 0.81], "k_mesh": [4, 4, 1], "largest_force_eV_per_angstrom": 0.069, "relaxation_settled": true, "thickest_mixed_layer_angstrom": 0.8, "contact_atoms": 147, "contact_atoms_over_3.6_angstrom_from_the_semiconductors": 109, "structure_from_the_learned_potential": {"lattice_angstrom": [[-2.007, 10.427, 0.0], [-8.027, -6.951, 0.0], [1.336, 6.144, 39.789]], "species": ["Be", "Be", "Be", "Be", "Be", "Be", "Be", "Be", "Be", "Be", "Be", "Be", "Be", "Be", "Be", "Be", "Be", "Be", "Be", "Be", "Be", "Be", "Be", "Be", "Be", "Be", "Be", "Be", "Be", "Be", "Be", "Be", "Be", "Be", "Be", "Au", "Au", "Au", "Au", "Au", "Au", "Au", "Ge", "Ge", "Ge", "Ge", "Ge", "Ge", "Ge", "Au", "Ge", "Ge", "Ge", "Ge", "Ge", "Ge", "Ge", "Ge", "Ge", "Ge", "Ge", "Ge", "Ge", "Ge", "Ge", "Ge", "Ge", "Ge", "Ge", "Ge", "Ge", "Ge", "Ge", "Ge", "Ge", "Ge", "Ge", "Ge", "Ge", "Ge", "Ge", "Ge", "Ge", "Ge", "Ge", "Ge", "Ge", "Ge", "Ge", "Ge", "Ge", "Ge", "Ge", "Ge", "Ge", "Ge", "Ge", "Ge", "Ge", "Ge", "Ge", "Ge", "Ge", "Ge", "Ge", "Ge", "Ge", "Ge", "Ge", "Ge", "Ge", "Ge", "Ge", "Ge", "Ge", "Ge", "Ge", "Ge", "Ge", "Ge", "Ge", "Ge", "Ge", "Ge", "Ge", "Ge", "Ge", "Ge", "Ge", "Ge", "Ge", "Ge", "Ge", "Ge", "Ge", "Ge", "Ge", "Ge", "Ge", "Ge", "Ge", "Ge", "Ge", "Ge", "Ge", "Ge", "Ge", "Ge", "Ge", "Ge", "Ge", "Ge", "Ge", "Ge", "Be", "Be", "Be", "Be", "Be", "Be", "Be", "Be", "Be", "Be", "Be", "Be", "Be", "Au", "Au", "Au", "Au", "Au", "Au", "Au", "Be", "Be", "Be", "Be", "Be", "Be", "Be", "Be", "Be", "Be", "Be", "Be", "Be", "Be", "Be", "Be", "Be", "Be", "Be", "Be", "Be", "Be", "Be", "Be", "Be", "Be", "Be", "Be", "Be", "Be", "Be", "Be", "Be", "Be", "Be", "Au", "Au", "Au", "Au", "Au", "Au", "Au", "Be", "Be", "Be", "Be", "Be", "Be", "Be", "Be", "Be", "Be", "Be", "Be", "Be", "Be", "Be", "Be", "Be", "Be", "Be", "Be", "Be", "Be", "Be", "Be", "Be", "Be", "Be", "Be", "Be", "Be", "Be", "Be", "Be", "Be", "Be", "Au", "Au", "Au", "Au", "Au", "Au", "Au"], "cartesian_positions_angstrom": [[-8.241, 2.957, -16.397], [-6.071, 5.673, -16.385], [-7.496, -4.236, -16.389], [-7.212, -2.268, -16.373], [-6.653, 1.7, -16.372], [-3.939, 8.434, -16.366], [-2.059, 9.169, -16.371], [-6.925, -0.273, -16.365], [-1.354, 1.971, -16.364], [-7.797, -6.229, -16.366], [-2.927, 3.2, -16.353], [-5.64, -3.496, -16.346], [-4.508, 4.445, -16.337], [-3.776, -2.745, -16.332], [-3.217, 1.231, -16.32], [-5.078, 0.471, -16.318], [-6.366, 3.693, -16.329], [-2.635, 5.19, -16.303], [-2.351, 7.176, -16.307], [-8.796, -1.022, -16.296], [-3.493, -0.758, -16.285], [-1.048, 3.956, -15.112], [-4.199, 6.417, -15.104], [-7.94, 4.931, -15.1], [-8.536, 0.948, -15.091], [-1.624, 0.008, -15.08], [-4.807, 2.479, -15.03], [-5.327, -1.528, -14.983], [-6.235, 0.643, -14.516], [-2.463, 2.136, -14.498], [-6.773, -3.351, -14.497], [-9.383, 3.142, -14.498], [-5.668, 4.583, -14.471], [-3.076, -1.84, -14.436], [-1.916, 6.107, -14.414], [-8.215, -5.122, -14.254], [-7.143, 2.744, -14.241], [-4.461, -3.714, -14.234], [-2.804, 8.306, -14.222], [-7.585, -1.212, -14.19], [-3.372, 4.256, -14.158], [-3.936, 0.354, -14.128], [-3.903, 2.498, -12.169], [-2.084, 5.759, -12.031], [-1.855, -1.281, -12.019], [-6.183, -1.164, -11.99], [-7.951, 2.378, -11.897], [-6.061, 5.903, -11.891], [-8.023, -4.695, -11.837], [-3.994, -0.012, -11.375], [-5.945, 3.543, -11.124], [-8.119, 0.044, -11.113], [-6.074, -3.454, -11.024], [-1.94, 3.482, -11.026], [-4.024, 6.92, -11.015], [-9.99, 3.44, -11.02], [-4.007, 0.001, -8.867], [-5.98, 3.469, -8.635], [-8.027, 0.019, -8.631], [-4.018, 6.955, -8.576], [-2.001, 3.466, -8.579], [-6.016, -3.454, -8.573], [-10.035, 3.471, -8.572], [-5.97, 1.135, -7.82], [-2.053, 1.128, -7.801], [-4.009, -2.252, -7.8], [-8.002, 4.631, -7.789], [-8.03, -2.297, -7.775], [-4.003, 4.636, -7.768], [-2.002, 8.106, -7.766], [-8.027, -2.317, -5.325], [-2.007, 8.11, -5.325], [-6.02, 1.158, -5.325], [-8.027, 4.634, -5.325], [-2.007, 1.158, -5.325], [-4.013, 4.634, -5.325], [-4.013, -2.317, -5.325], [-6.02, -1.158, -4.506], [-8.027, 2.317, -4.506], [-4.013, 2.317, -4.506], [-6.02, 5.793, -4.506], [-8.027, -4.634, -4.506], [-2.007, 5.793, -4.506], [-2.007, -1.158, -4.506], [-6.02, -1.158, -2.048], [-8.027, 2.317, -2.048], [-4.013, 2.317, -2.048], [-6.02, 5.793, -2.048], [-8.027, -4.634, -2.048], [-2.007, 5.793, -2.048], [-2.007, -1.158, -2.048], [-4.013, 0.0, -1.229], [-6.02, 3.476, -1.229], [-2.007, 3.476, -1.229], [-4.013, 6.951, -1.229], [-6.02, -3.476, -1.229], [-8.027, 0.0, -1.229], [-2.007, 10.427, -1.229], [-4.013, 0.0, 1.229], [-6.02, 3.476, 1.229], [-2.007, 3.476, 1.229], [-4.013, 6.951, 1.229], [-6.02, -3.476, 1.229], [-8.027, 0.0, 1.229], [0.0, 0.0, 1.229], [-2.007, 1.158, 2.048], [-4.013, 4.634, 2.048], [-8.027, -2.317, 2.048], [-2.007, 8.11, 2.048], [-4.013, -2.317, 2.048], [-6.02, 1.158, 2.048], [-8.027, 4.634, 2.048], [-2.007, 1.158, 4.506], [-4.013, 4.634, 4.506], [-8.027, -2.317, 4.506], [-2.007, 8.11, 4.506], [-4.013, -2.317, 4.506], [-6.02, 1.158, 4.506], [-8.027, 4.634, 4.506], [-8.027, -4.634, 5.325], [-2.007, 5.793, 5.325], [-6.02, -1.158, 5.325], [-8.027, 2.317, 5.325], [-2.007, -1.158, 5.325], [-4.013, 2.317, 5.325], [-6.02, 5.793, 5.325], [-8.025, 2.285, 7.773], [-2.044, -1.149, 7.773], [-8.008, -4.612, 7.773], [-6.04, 5.791, 7.798], [-2.006, 5.805, 7.798], [-4.01, 2.305, 7.798], [-6.026, -1.158, 7.815], [-10.039, 3.475, 8.5], [-4.032, 6.966, 8.599], [-6.033, 3.457, 8.599], [-1.993, 3.478, 8.601], [-6.023, -3.468, 8.69], [-8.027, -0.008, 8.69], [-4.029, -0.002, 8.691], [-0.011, 0.0, 10.9], [-4.016, 6.937, 11.058], [-6.023, 3.492, 11.058], [-2.034, 3.477, 11.06], [-6.071, -3.517, 11.216], [-8.054, 0.058, 11.216], [-3.968, -0.012, 11.219], [-4.026, 4.634, 11.893], [-2.095, 8.231, 11.958], [-8.106, 4.509, 11.959], [-1.875, 1.165, 11.959], [-8.109, -2.297, 12.096], [-4.003, -2.388, 12.097], [-5.982, 1.217, 12.099], [-0.922, 2.072, 14.066], [-3.354, 8.596, 14.065], [-7.789, 3.228, 14.066], [-5.12, -3.314, 14.087], [-8.347, -0.869, 14.088], [-4.615, 0.704, 14.087], [-4.023, 4.634, 14.106], [-9.229, 1.334, 14.158], [-2.272, 0.365, 14.158], [-6.587, -5.176, 14.159], [-1.736, 4.312, 14.21], [-5.446, 2.813, 14.211], [-4.888, 6.771, 14.214], [-7.438, -3.024, 14.692], [-6.941, 0.992, 14.69], [-3.71, -1.448, 14.694], [-2.6, 6.431, 14.83], [-6.292, 4.966, 14.831], [-3.18, 2.503, 14.83], [-0.011, -0.001, 14.922], [-5.324, -0.245, 16.064], [-7.174, -1.005, 16.066], [-5.591, -2.227, 16.067], [-8.734, 0.228, 16.081], [-5.879, -4.195, 16.084], [-3.477, 0.49, 16.082], [-1.298, 3.221, 16.13], [-6.611, 2.981, 16.131], [-4.162, 7.7, 16.132], [-9.013, -1.751, 16.13], [-7.753, -4.956, 16.142], [-8.458, 2.232, 16.142], [-5.05, 1.721, 16.129], [-4.026, -3.448, 16.131], [-1.879, -0.752, 16.143], [-2.306, 8.425, 16.16], [-8.166, 4.226, 16.16], [-1.6, 1.252, 16.159], [-4.455, 5.709, 16.168], [-4.738, 3.722, 16.169], [-2.876, 4.471, 16.169], [-3.156, 2.488, 17.468], [-7.45, -2.975, 17.372], [-2.595, 6.454, 17.466], [-3.743, -1.486, 17.374], [-6.888, 0.98, 17.375], [-0.008, -0.002, 17.494], [-6.31, 4.958, 17.468], [-4.605, 0.65, 17.918], [-0.868, 2.164, 17.948], [-4.022, 4.635, 17.966], [-5.175, -3.298, 17.919], [-8.31, -0.828, 17.919], [-3.461, 8.601, 17.949], [-7.742, 3.137, 17.947], [-1.72, 4.312, 18.383], [-6.03, -1.16, 18.34], [-9.181, 1.318, 18.372], [-2.309, 0.328, 18.369], [-5.455, 2.802, 18.378], [-6.602, -5.126, 18.372], [-4.892, 6.788, 18.384], [-2.017, 2.32, 19.786], [-6.32, -3.14, 19.782], [-1.445, 6.293, 19.79], [-2.596, -1.655, 19.794], [-5.746, 0.823, 19.78], [-8.9, 3.31, 19.79], [-5.172, 4.797, 19.796], [-3.588, 3.556, 19.796], [-7.888, -1.901, 19.788], [-3.023, 7.528, 19.799], [-4.171, -0.419, 19.779], [-7.32, 2.065, 19.789], [-0.439, 1.074, 19.79], [-6.748, 6.038, 19.784], [-3.877, 1.571, 19.779], [-8.178, -3.887, 19.798], [-3.306, 5.547, 19.808], [-4.458, -2.398, 19.784], [-7.602, 0.082, 19.778], [-2.735, 9.519, 19.79], [-7.029, 4.052, 19.792], [-1.719, 4.302, 21.111], [-6.027, -1.166, 21.124], [-9.185, 1.324, 21.107], [-2.298, 0.334, 21.108], [-5.455, 2.812, 21.125], [-6.603, -5.134, 21.077], [-4.884, 6.78, 21.121], [-3.156, 2.485, 21.567], [-7.464, -2.981, 21.569], [-2.591, 6.455, 21.602], [-3.738, -1.495, 21.562], [-6.893, 0.991, 21.553], [-0.011, 0.001, 21.58], [-6.317, 4.962, 21.576], [-8.328, -0.824, 22.006], [-4.593, 0.66, 21.993], [-7.755, 3.148, 22.012], [-0.861, 2.15, 22.019], [-4.013, 4.63, 22.011], [-5.179, -3.327, 22.008], [-3.454, 8.605, 22.008]]}, "structure_relaxed_in_r2scan": {"lattice_angstrom": [[-2.007, 10.427, 0.0], [-8.027, -6.951, 0.0], [1.343, 6.164, 39.776]], "species": ["Be", "Be", "Be", "Be", "Be", "Be", "Be", "Be", "Be", "Be", "Be", "Be", "Be", "Be", "Be", "Be", "Be", "Be", "Be", "Be", "Be", "Be", "Be", "Be", "Be", "Be", "Be", "Be", "Be", "Be", "Be", "Be", "Be", "Be", "Be", "Au", "Au", "Au", "Au", "Au", "Au", "Au", "Ge", "Ge", "Ge", "Ge", "Ge", "Ge", "Ge", "Au", "Ge", "Ge", "Ge", "Ge", "Ge", "Ge", "Ge", "Ge", "Ge", "Ge", "Ge", "Ge", "Ge", "Ge", "Ge", "Ge", "Ge", "Ge", "Ge", "Ge", "Ge", "Ge", "Ge", "Ge", "Ge", "Ge", "Ge", "Ge", "Ge", "Ge", "Ge", "Ge", "Ge", "Ge", "Ge", "Ge", "Ge", "Ge", "Ge", "Ge", "Ge", "Ge", "Ge", "Ge", "Ge", "Ge", "Ge", "Ge", "Ge", "Ge", "Ge", "Ge", "Ge", "Ge", "Ge", "Ge", "Ge", "Ge", "Ge", "Ge", "Ge", "Ge", "Ge", "Ge", "Ge", "Ge", "Ge", "Ge", "Ge", "Ge", "Ge", "Ge", "Ge", "Ge", "Ge", "Ge", "Ge", "Ge", "Ge", "Ge", "Ge", "Ge", "Ge", "Ge", "Ge", "Ge", "Ge", "Ge", "Ge", "Ge", "Ge", "Ge", "Ge", "Ge", "Ge", "Ge", "Ge", "Ge", "Ge", "Ge", "Ge", "Ge", "Ge", "Ge", "Be", "Be", "Be", "Be", "Be", "Be", "Be", "Be", "Be", "Be", "Be", "Be", "Be", "Au", "Au", "Au", "Au", "Au", "Au", "Au", "Be", "Be", "Be", "Be", "Be", "Be", "Be", "Be", "Be", "Be", "Be", "Be", "Be", "Be", "Be", "Be", "Be", "Be", "Be", "Be", "Be", "Be", "Be", "Be", "Be", "Be", "Be", "Be", "Be", "Be", "Be", "Be", "Be", "Be", "Be", "Au", "Au", "Au", "Au", "Au", "Au", "Au", "Be", "Be", "Be", "Be", "Be", "Be", "Be", "Be", "Be", "Be", "Be", "Be", "Be", "Be", "Be", "Be", "Be", "Be", "Be", "Be", "Be", "Be", "Be", "Be", "Be", "Be", "Be", "Be", "Be", "Be", "Be", "Be", "Be", "Be", "Be", "Au", "Au", "Au", "Au", "Au", "Au", "Au"], "cartesian_positions_angstrom": [[-8.248, 2.94, -16.391], [-6.072, 5.65, -16.381], [-7.497, -4.253, -16.376], [-7.221, -2.291, -16.379], [-6.663, 1.68, -16.361], [-3.942, 8.414, -16.359], [-2.062, 9.153, -16.37], [-6.93, -0.293, -16.358], [-1.359, 1.954, -16.357], [-7.801, -6.245, -16.364], [-2.926, 3.186, -16.349], [-5.644, -3.52, -16.344], [-4.514, 4.429, -16.352], [-3.778, -2.767, -16.329], [-3.222, 1.216, -16.298], [-5.087, 0.446, -16.294], [-6.378, 3.679, -16.335], [-2.641, 5.175, -16.298], [-2.357, 7.159, -16.308], [-8.8, -1.038, -16.304], [-3.494, -0.777, -16.277], [-1.06, 3.938, -15.114], [-4.203, 6.407, -15.115], [-7.947, 4.917, -15.092], [-8.544, 0.928, -15.079], [-1.634, -0.003, -15.083], [-4.825, 2.454, -15.035], [-5.336, -1.554, -15.005], [-6.251, 0.62, -14.47], [-2.465, 2.132, -14.475], [-6.762, -3.367, -14.474], [-9.39, 3.13, -14.485], [-5.672, 4.562, -14.467], [-3.071, -1.864, -14.426], [-1.916, 6.105, -14.428], [-8.216, -5.132, -14.284], [-7.157, 2.728, -14.274], [-4.457, -3.737, -14.268], [-2.806, 8.295, -14.25], [-7.599, -1.241, -14.241], [-3.381, 4.253, -14.19], [-3.94, 0.327, -14.13], [-3.881, 2.56, -12.197], [-2.043, 5.771, -12.016], [-1.778, -1.305, -12.034], [-6.28, -1.138, -12.026], [-7.907, 2.401, -11.892], [-6.084, 5.95, -11.886], [-8.033, -4.692, -11.852], [-3.992, -0.053, -11.409], [-5.936, 3.582, -11.079], [-8.109, 0.104, -11.014], [-6.103, -3.417, -11.01], [-1.933, 3.497, -10.993], [-4.032, 6.929, -10.993], [-9.964, 3.453, -11.005], [-4.008, -0.003, -8.877], [-5.967, 3.484, -8.612], [-8.043, 0.055, -8.576], [-4.027, 6.946, -8.561], [-1.984, 3.466, -8.561], [-6.029, -3.438, -8.572], [-10.036, 3.472, -8.568], [-5.96, 1.147, -7.822], [-2.049, 1.129, -7.806], [-4.015, -2.252, -7.803], [-8.004, 4.643, -7.798], [-8.028, -2.279, -7.765], [-3.988, 4.632, -7.758], [-2.023, 8.119, -7.753], [-8.027, -2.317, -5.325], [-2.007, 8.11, -5.325], [-6.02, 1.158, -5.325], [-8.027, 4.634, -5.325], [-2.007, 1.158, -5.325], [-4.013, 4.634, -5.325], [-4.013, -2.317, -5.325], [-6.02, -1.158, -4.506], [-8.027, 2.317, -4.506], [-4.013, 2.317, -4.506], [-6.02, 5.793, -4.506], [-8.027, -4.634, -4.506], [-2.007, 5.793, -4.506], [-2.007, -1.158, -4.506], [-6.02, -1.158, -2.048], [-8.027, 2.317, -2.048], [-4.013, 2.317, -2.048], [-6.02, 5.793, -2.048], [-8.027, -4.634, -2.048], [-2.007, 5.793, -2.048], [-2.007, -1.158, -2.048], [-4.013, 0.0, -1.229], [-6.02, 3.476, -1.229], [-2.007, 3.476, -1.229], [-4.013, 6.951, -1.229], [-6.02, -3.476, -1.229], [-8.027, 0.0, -1.229], [-2.007, 10.427, -1.229], [-4.013, 0.0, 1.229], [-6.02, 3.476, 1.229], [-2.007, 3.476, 1.229], [-4.013, 6.951, 1.229], [-6.02, -3.476, 1.229], [-8.027, 0.0, 1.229], [0.0, 0.0, 1.229], [-2.007, 1.158, 2.048], [-4.013, 4.634, 2.048], [-8.027, -2.317, 2.048], [-2.007, 8.11, 2.048], [-4.013, -2.317, 2.048], [-6.02, 1.158, 2.048], [-8.027, 4.634, 2.048], [-2.007, 1.158, 4.506], [-4.013, 4.634, 4.506], [-8.027, -2.317, 4.506], [-2.007, 8.11, 4.506], [-4.013, -2.317, 4.506], [-6.02, 1.158, 4.506], [-8.027, 4.634, 4.506], [-8.027, -4.634, 5.325], [-2.007, 5.793, 5.325], [-6.02, -1.158, 5.325], [-8.027, 2.317, 5.325], [-2.007, -1.158, 5.325], [-4.013, 2.317, 5.325], [-6.02, 5.793, 5.325], [-8.024, 2.308, 7.766], [-2.03, -1.152, 7.769], [-8.022, -4.616, 7.768], [-6.039, 5.795, 7.807], [-2.009, 5.81, 7.807], [-4.01, 2.313, 7.808], [-6.028, -1.151, 7.798], [-10.035, 3.478, 8.509], [-4.03, 6.973, 8.609], [-6.032, 3.46, 8.612], [-1.988, 3.48, 8.611], [-6.037, -3.461, 8.644], [-8.02, 0.013, 8.644], [-4.022, -0.012, 8.652], [-0.007, 0.004, 10.921], [-4.012, 6.941, 11.075], [-6.026, 3.502, 11.08], [-2.036, 3.475, 11.079], [-6.102, -3.485, 11.148], [-8.018, 0.073, 11.149], [-3.973, -0.052, 11.16], [-4.019, 4.637, 11.89], [-2.053, 8.212, 11.932], [-8.102, 4.566, 11.926], [-1.91, 1.137, 11.927], [-8.104, -2.262, 12.076], [-4.03, -2.406, 12.079], [-5.956, 1.197, 12.08], [-0.912, 2.077, 14.134], [-3.358, 8.597, 14.131], [-7.78, 3.216, 14.141], [-5.123, -3.314, 14.143], [-8.34, -0.874, 14.141], [-4.616, 0.694, 14.143], [-4.02, 4.628, 14.129], [-9.229, 1.328, 14.172], [-2.266, 0.367, 14.163], [-6.584, -5.182, 14.167], [-1.731, 4.311, 14.226], [-5.444, 2.812, 14.232], [-4.886, 6.772, 14.228], [-7.448, -3.04, 14.707], [-6.939, 1.004, 14.693], [-3.69, -1.456, 14.703], [-2.593, 6.424, 14.823], [-6.286, 4.965, 14.823], [-3.175, 2.501, 14.819], [-0.005, -0.001, 14.898], [-5.328, -0.238, 16.038], [-7.173, -1.014, 16.049], [-5.577, -2.229, 16.052], [-8.724, 0.227, 16.07], [-5.873, -4.196, 16.066], [-3.476, 0.485, 16.06], [-1.3, 3.214, 16.127], [-6.606, 2.983, 16.124], [-4.153, 7.695, 16.124], [-9.007, -1.758, 16.131], [-7.752, -4.963, 16.132], [-8.458, 2.235, 16.122], [-5.051, 1.716, 16.125], [-4.018, -3.448, 16.133], [-1.867, -0.755, 16.127], [-2.296, 8.42, 16.151], [-8.163, 4.226, 16.15], [-1.601, 1.244, 16.145], [-4.452, 5.703, 16.144], [-4.731, 3.716, 16.143], [-2.873, 4.474, 16.143], [-3.154, 2.484, 17.45], [-7.453, -2.972, 17.374], [-2.598, 6.448, 17.456], [-3.747, -1.498, 17.372], [-6.874, 0.973, 17.384], [-0.005, -0.006, 17.485], [-6.307, 4.958, 17.438], [-4.611, 0.648, 17.924], [-0.868, 2.167, 17.949], [-4.025, 4.632, 17.957], [-5.176, -3.296, 17.918], [-8.304, -0.831, 17.922], [-3.465, 8.601, 17.951], [-7.742, 3.135, 17.95], [-1.724, 4.313, 18.372], [-6.028, -1.168, 18.339], [-9.183, 1.312, 18.351], [-2.315, 0.328, 18.342], [-5.455, 2.806, 18.362], [-6.598, -5.126, 18.35], [-4.897, 6.783, 18.375], [-2.015, 2.316, 19.76], [-6.32, -3.143, 19.756], [-1.442, 6.29, 19.771], [-2.591, -1.656, 19.778], [-5.742, 0.823, 19.766], [-8.897, 3.307, 19.768], [-5.17, 4.79, 19.776], [-3.586, 3.555, 19.778], [-7.89, -1.901, 19.779], [-3.024, 7.529, 19.782], [-4.172, -0.421, 19.754], [-7.323, 2.063, 19.768], [-0.442, 1.07, 19.765], [-6.744, 6.037, 19.766], [-3.881, 1.569, 19.758], [-8.18, -3.89, 19.781], [-3.307, 5.548, 19.788], [-4.458, -2.399, 19.774], [-7.601, 0.084, 19.752], [-2.735, 9.516, 19.773], [-7.027, 4.045, 19.776], [-1.716, 4.301, 21.139], [-6.025, -1.16, 21.172], [-9.178, 1.332, 21.131], [-2.293, 0.336, 21.177], [-5.443, 2.819, 21.174], [-6.602, -5.128, 21.107], [-4.878, 6.781, 21.148], [-3.156, 2.481, 21.544], [-7.468, -2.981, 21.552], [-2.593, 6.455, 21.582], [-3.742, -1.501, 21.547], [-6.897, 0.99, 21.538], [-0.011, -0.006, 21.556], [-6.312, 4.96, 21.556], [-8.336, -0.819, 21.995], [-4.595, 0.66, 21.976], [-7.756, 3.149, 21.993], [-0.856, 2.151, 21.998], [-4.0, 4.632, 22.003], [-5.181, -3.329, 21.984], [-3.458, 8.599, 22.009]]}}], "notes_on_the_results": {"notes": ["at hole barriers under 0.02 eV the Fermi level is inside r²SCAN's own valence band, whose holes may hold the barrier up", "the search could add or remove atoms at the chemical potentials given, as if from a reservoir, and the interface energy includes what that gained; had the two crystals been their only source, with pure elements left over, the same cells would give 0.43 J/m², or less if those elements reacted in turn"]}, "run_times": ["structure search with the learned potential PET-MAD, 3 runs (111 to 258 atoms): 683 to 2,144 s each on 16 vCPUs (AMD EPYC).", "r²SCAN relaxation in our DFT code, 2 runs (111 atoms): 79 to 146 s each on 16 vCPUs (AMD EPYC, Intel Xeon).", "r²SCAN single point in our DFT code (111 atoms): 546 s on 16 vCPUs (Intel Xeon).", "r²SCAN single point in our DFT code (111 atoms): 137 s on 16 vCPUs (AMD EPYC).", "r²SCAN relaxation in our DFT code (258 atoms): 174 s on 60 vCPUs (Intel Xeon).", "r²SCAN single point in our DFT code (258 atoms): 339 s on 60 vCPUs (Intel Xeon)."]}